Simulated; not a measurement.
{"formula": "Cs2Sn2Sb2Te", "space_group": "C2/m", "property": "Mössbauer parameters", "of": {"nucleus": "121Sb"}, "method": {"name": "r²SCAN+rVV10", "program": "dft", "known_error": "In our tests its isomer shifts missed 16 measured ones by 0.5 mm/s on average, and its quadrupole couplings missed 83 measured ones of various elements, three of them Sb's, by 10% in the median."}, "notes": ["The parameters are for atoms at rest. Velocities are for the γ ray of 37.13 keV. The coupling is eQVzz, for the ground level's tabulated quadrupole moment Q of −543 mb (Stone, IAEA, INDC(NDS)-0833, 2021).", "The isomer shift is against InSb, from the density at the nucleus by a straight line that is fitted to the measured shifts of 16 sites. In our tests that line put InSb itself at +0.47 mm/s, and not at zero. How well it ranks similar crystals hasn't been tested.", "Spin–orbit coupling is left out, which can move the gradients at and beside Sn, Sb and Te. In our tests it moved some heavy elements' by next to nothing, and Bi's in Bi₂Se₃ by over half."], "structure": {"cell": {"a": 15.92, "b": 4.792, "c": 9.777, "beta": 124.87}, "sites": [["Cs", "4i", 0.4432, 0, 0.2297], ["Sn", "4i", 0.1986, 0, 0.326], ["Sb", "4i", 0.1753, 0, 0.6017], ["Te", "2a", 0, 0, 0]], "relaxed_in": "r²SCAN+rVV10", "starting_structure": "a calculated one from the Alexandria database"}, "values": {"sites": {"Sb": {"isomer_shift_mm_per_s": -0.82, "quadrupole_coupling_mm_per_s": -5.37, "Vzz_1e21_V_per_m2": 12.2, "asymmetry": 0.57, "Vzz_axis": "along b"}}}, "ground_state": {"method": "r²SCAN+rVV10", "program": "dft", "energy_above_hull_meV_per_atom": 103, "magnetic_order": "none"}, "notes_on_the_results": {"notes": ["By Löwdin's projections, Sb's valence shell holds 1.66 s and 3.53 p electrons, of which the p orbital along the axis of Vzz holds 1.07 electrons, and the two across it 1.23 each on average. These counts move charge from anions to cations, so they compare only between sites with like neighbours, and to about 0.03 electron. In our tests an imbalance of under 0.2 electron followed the gradient poorly. In a few test crystals an s electron was worth about −19 mm/s of shift, and a p electron +1."]}, "run_times": {"this_property": ["r²SCAN+rVV10 single point with electric field gradients, 2 runs (7 atoms): 30 s (675 k-points) and 34 s (1,512 k-points) on 16 vCPUs (Intel Xeon).", "r²SCAN+rVV10 single point (7 atoms, 288 k-points): 29 s on 16 vCPUs (Intel Xeon).", "Together these used 25 vCPU-minutes."]}}